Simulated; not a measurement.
{"material": "V₃Si on AlSb(001)", "family": "semiconductors under one contact", "design": {"semiconductor": "AlSb", "face": "(001)", "contact": "V3Si"}, "name": "V₃Si on AlSb(001)", "semiconductor": "AlSb", "semiconductor_face": "(001)", "contact": "V3Si", "contact_structure": "A15", "contact_space_group": "Pm-3n", "spin": "none, so any magnetic order is left out", "terminating_element": null, "segregated_element": null, "method": "Periodic cells of alternating semiconductor and contact, each with two interfaces and its own orientation of the contact, which takes the strain. The learned potential PET-MAD chose each cell's endings and arrangement. Our DFT code then relaxed all but the semiconductor's middle in r²SCAN (PAW, 480 eV). A barrier joins r²SCAN's Fermi level to the bulk's HSE06 band edges through the electrostatic potential in that middle, with spin–orbit coupling in the valence edge. It and the interface energy are means of the cell's two interfaces. The interface energy is against the bulk semiconductor and the strained contact, whose strain energy is the learned potential's, at the chemical potentials given, which are in the middle of any range that is left free, and against the pure element for any added atoms. That with no reservoir has each cell at the potentials that favour it least, of those that the two crystals allow. A relaxation has settled once its forces are under 0.12 eV/Å and the next step promises under 0.03 eV, or once they are under 0.35 eV/Å and two steps have gained under 0.03 eV.", "check_against_measurements": {"summary": "The calculated electron barriers were compared with 84 published values, for cleanly laid metals and a few silicides on 16 semiconductors, and their difference between two semiconductors under one contact was 0.42 eV off (root mean square), or 0.38 eV without two partly finished cases. Diamond, SiC, GaN and ZnO were then set aside, as their barriers had been 0.6 to 1.2 eV off in separate checks of changing the contact, and on the other eleven it was 0.30 eV off, against 0.58 eV for predicting none, with barriers that were 0.16 eV too low on average, and nearly 0.4 eV on ZnS, ZnTe and CdTe. The difference between two contacts on one III–V crystal was worse than predicting none, and so was that between two nitrides or other such compounds on Si or Ge. On Ge, counting a later comparison, six of the seven contacts that were calculated under 0.35 eV measure 0.49 to 0.60. The ordered alloys, InAs, GaSb, AlSb, AlP, BP, BAs, BeTe, CdSe, the polar faces of CdS, compound contacts on any of these but Si and Ge, hole barriers, interface energies and the effect of changing the face are unchecked.", "properties": {"electron barrier": {"bar": "missed, with an error in a change of 0.42 eV, against a bar of 0.40 and 1.50 for predicting no change, once two partly finished cases are counted", "least_change_taken_as_resolved": "0.45 eV"}}, "failed": {"a barrier's change between two contacts on one III–V crystal": "an error in a change of 0.22 eV, against a bar of 0.40 and 0.17 for predicting no change", "a barrier's change between two nitrides or other such compounds on Si or Ge": "an error in a change of 0.36 eV, against a bar of 0.40 and 0.26 for predicting no change"}}, "notes": ["with one cell, the barrier is that of the arrangement found, and another search could give a different one", "every interface is clean and at 0 K; the search lets the outer 3 to 4 Å of each crystal mix, which for a reactive metal can take up most or all of the contact, as that may be only 11 Å thick", "the search is short and can miss the lowest arrangement, and the barriers have no image lowering or band bending", "the k-mesh is shifted to leave out the zone's centre, so states at a band's very edge aren't sampled; a negative barrier means that the Fermi level lies in the band, and its size is rough", "VASP supplied the band edges' small steps from the k-mesh to the true extrema, and the spin–orbit shift"], "electron_barrier_eV": 0.98, "hole_barrier_eV": 0.59, "hse06_band_gap_eV": 1.57, "interface_energy_J_per_m2": 1.53, "interface_energy_with_no_reservoir_J_per_m2": 1.67, "values_are": "means over the cells", "cells_without_a_result": 0, "barrier_standard_error_eV": 0.14, "barrier_standard_error_is": "from the 0.14 eV by which such a contact's cells usually scatter", "chemical_potentials_against_the_elements_eV": {"Al": -0.27, "Sb": -0.27, "V": -0.34, "Si": -1.01}, "cells": [{"contact_face": "(100)", "contact_strains_percent": [4.4, 4.4], "area_angstrom2": 95.5, "formula": "Al43Sb42Si24V68", "electron_barrier_eV": 0.98, "hole_barrier_eV": 0.59, "interface_energy_J_per_m2": 1.53, "rough_electron_barriers_at_the_semiconductors_upper_and_lower_faces_from_the_field_in_its_middle_eV": [0.87, 1.09], "k_mesh": [4, 4, 1], "largest_force_eV_per_angstrom": 0.094, "relaxation_settled": true, "thickest_mixed_layer_angstrom": 0.0, "contact_atoms": 92, "contact_atoms_over_3.6_angstrom_from_the_semiconductors": 60, "structure_from_the_learned_potential": {"lattice_angstrom": [[4.37, 8.74, 0.0], [-8.74, 4.37, 0.0], [0.382, -2.805, 38.43]], "species": ["V", "V", "V", "Si", "V", "V", "V", "V", "V", "Si", "Si", "Si", "V", "V", "V", "V", "Si", "Si", "Si", "V", "V", "Si", "V", "V", "V", "V", "V", "V", "Al", "Al", "Al", "Sb", "Al", "Al", "Sb", "Sb", "Sb", "Sb", "Al", "Al", "Al", "Al", "Al", "Sb", "Sb", "Sb", "Sb", "Sb", "Al", "Al", "Al", "Al", "Al", "Sb", "Sb", "Sb", "Sb", "Sb", "Al", "Al", "Al", "Al", "Al", "Sb", "Sb", "Sb", "Sb", "Sb", "Al", "Al", "Al", "Al", "Al", "Sb", "Sb", "Sb", "Sb", "Sb", "Al", "Al", "Al", "Al", "Al", "Sb", "Sb", "Sb", "Sb", "Sb", "Al", "Al", "Al", "Al", "Al", "Sb", "Sb", "Sb", "Sb", "Sb", "Al", "Al", "Al", "Al", "Al", "Sb", "Sb", "Sb", "Sb", "Sb", "Al", "Sb", "Al", "Sb", "Al", "V", "V", "V", "V", "V", "V", "Si", "Si", "V", "V", "Si", "Si", "V", "V", "V", "V", "Si", "V", "Si", "V", "Si", "Si", "V", "V", "V", "V", "V", "V", "V", "V", "V", "V", "V", "V", "V", "V", "V", "V", "V", "V", "Si", "Si", "Si", "Si", "V", "V", "V", "V", "V", "V", "V", "V", "V", "V", "V", "V", "Si", "Si", "Si", "Si", "V", "V", "V", "V"], "cartesian_positions_angstrom": [[1.104, 4.26, -15.067], [-5.339, 7.507, -15.045], [3.319, 8.629, -15.046], [1.164, 6.969, -15.053], [1.215, 9.691, -15.044], [-0.999, 5.306, -15.033], [-3.148, 11.872, -15.027], [-1.039, 10.826, -15.017], [-3.24, 6.451, -15.012], [-1.043, 2.595, -14.988], [-5.377, 4.794, -14.975], [-3.198, 9.165, -14.98], [-7.568, 5.888, -13.882], [-5.386, 10.262, -13.868], [-1.008, 8.064, -13.871], [-3.221, 3.721, -13.82], [-6.504, 8.072, -12.934], [-4.27, 12.451, -12.861], [0.076, 10.192, -12.857], [1.765, 8.052, -12.851], [0.607, 5.848, -12.841], [-2.085, 5.929, -12.835], [-0.512, 3.696, -12.775], [-4.894, 5.996, -12.741], [-5.896, 3.682, -12.73], [-2.634, 10.293, -12.739], [-3.767, 8.071, -12.72], [-1.523, 1.448, -12.709], [0.866, 1.793, -11.344], [3.016, 6.166, -11.318], [-0.388, 7.772, -11.314], [-2.878, 3.33, -11.168], [-3.1, 11.722, -10.552], [-5.458, 7.749, -10.524], [0.641, 4.562, -10.427], [2.26, 8.804, -10.261], [-2.529, 8.975, -10.204], [-5.596, 4.961, -10.204], [-0.036, 8.753, -8.667], [-8.669, 4.324, -8.63], [-4.466, 8.701, -8.339], [-3.532, 4.367, -8.388], [-0.863, 4.421, -8.197], [-4.369, 2.172, -7.042], [-4.331, 6.5, -6.874], [-4.4, 10.96, -6.933], [0.007, 2.154, -7.005], [-0.019, 6.64, -6.963], [2.185, 6.555, -5.408], [-2.185, 2.185, -5.408], [-2.185, 6.555, -5.408], [-2.185, 10.925, -5.408], [-6.555, 6.555, -5.408], [2.185, 8.74, -3.863], [-2.185, 4.37, -3.863], [-2.185, 8.74, -3.863], [-6.555, 4.37, -3.863], [2.185, 4.37, -3.863], [-4.37, 8.74, -2.318], [0.0, 0.0, -2.318], [0.0, 4.37, -2.318], [0.0, 8.74, -2.318], [-4.37, 4.37, -2.318], [-4.37, 10.925, -0.772], [0.0, 2.185, -0.772], [0.0, 6.555, -0.772], [-4.37, 2.185, -0.772], [-4.37, 6.555, -0.772], [-2.185, 6.555, 0.772], [-2.185, 10.925, 0.772], [-6.555, 6.555, 0.772], [2.185, 6.555, 0.772], [-2.185, 2.185, 0.772], [-2.185, 8.74, 2.318], [-6.555, 4.37, 2.318], [2.185, 4.37, 2.318], [2.185, 8.74, 2.318], [-2.185, 4.37, 2.318], [0.0, 4.37, 3.863], [0.0, 8.74, 3.863], [-4.37, 4.37, 3.863], [-4.37, 8.74, 3.863], [-4.37, 13.11, 3.863], [0.0, 6.555, 5.408], [-4.37, 2.185, 5.408], [-4.37, 6.555, 5.408], [-4.37, 10.925, 5.408], [0.0, 2.185, 5.408], [-6.596, 6.544, 6.969], [2.192, 6.596, 6.98], [-2.183, 2.225, 6.95], [-2.153, 6.489, 6.889], [-2.191, 10.945, 6.94], [-2.221, 8.683, 8.36], [-2.077, 4.383, 8.524], [2.166, 8.82, 8.553], [-6.619, 4.34, 8.553], [2.174, 4.39, 8.528], [-4.349, 5.232, 9.673], [-4.364, 7.825, 9.699], [-0.123, 8.551, 9.942], [0.081, 4.374, 10.186], [-0.046, 0.13, 10.172], [0.482, 2.202, 11.827], [0.146, 6.625, 11.809], [-5.378, 11.331, 11.928], [-1.374, 9.824, 12.032], [-4.01, 4.023, 12.024], [-5.616, 6.279, 12.538], [-4.269, 8.578, 12.317], [-1.269, 4.595, 12.792], [1.688, 9.696, 12.847], [-2.812, 11.955, 13.117], [-0.584, 8.075, 14.263], [1.625, 6.959, 14.252], [-4.968, 10.271, 14.398], [-0.676, 2.477, 14.375], [-7.288, 5.758, 14.437], [-2.706, 9.127, 14.413], [-2.795, 6.324, 14.428], [1.516, 4.205, 14.425], [-2.906, 3.559, 14.455], [-5.072, 4.639, 14.462], [3.78, 8.555, 14.563], [-0.664, 10.784, 14.616], [-5.011, 7.433, 15.173], [-0.643, 5.246, 15.359], [1.542, 9.634, 15.514], [-2.829, 11.815, 15.627], [0.458, 7.428, 16.542], [-2.24, 7.48, 16.596], [-3.923, 9.588, 16.609], [2.121, 5.306, 16.6], [-6.098, 5.308, 16.651], [-1.721, 3.089, 16.636], [-3.393, 5.239, 16.632], [0.984, 3.053, 16.612], [3.159, 7.406, 16.678], [-0.076, 0.957, 16.707], [-1.178, 9.568, 16.698], [-4.422, 3.137, 16.74], [-0.624, 5.277, 17.677], [-4.999, 7.458, 17.67], [1.544, 9.62, 17.772], [-2.821, 11.811, 17.789], [1.572, 6.875, 18.867], [-2.796, 9.049, 18.888], [-0.597, 2.533, 18.895], [-4.961, 4.727, 18.904], [-0.663, 7.991, 18.871], [-5.042, 10.173, 18.88], [-2.845, 3.66, 18.904], [-7.212, 5.85, 18.898], [1.561, 4.17, 18.862], [-2.824, 6.367, 18.875], [3.728, 8.538, 18.924], [-0.635, 10.718, 18.939], [-0.634, 5.267, 20.016], [-5.004, 7.452, 20.015], [1.549, 9.632, 20.02], [-2.825, 11.817, 20.024], [2.11, 5.298, 21.124], [-2.255, 7.476, 21.148], [-0.081, 0.926, 21.162], [-4.442, 3.114, 21.172], [3.171, 7.414, 21.16], [-1.194, 9.598, 21.171], [0.982, 3.048, 21.124], [-3.375, 5.238, 21.153], [0.456, 7.449, 21.142], [-3.91, 9.63, 21.142], [-1.734, 3.081, 21.153], [-6.1, 5.264, 21.143], [-0.643, 5.269, 22.308], [-4.99, 7.445, 22.298], [1.543, 9.638, 22.318], [-2.818, 11.816, 22.318]]}, "structure_relaxed_in_r2scan": {"lattice_angstrom": [[4.37, 8.74, 0.0], [-8.74, 4.37, 0.0], [0.375, -2.78, 38.453]], "species": ["V", "V", "V", "Si", "V", "V", "V", "V", "V", "Si", "Si", "Si", "V", "V", "V", "V", "Si", "Si", "Si", "V", "V", "Si", "V", "V", "V", "V", "V", "V", "Al", "Al", "Al", "Sb", "Al", "Al", "Sb", "Sb", "Sb", "Sb", "Al", "Al", "Al", "Al", "Al", "Sb", "Sb", "Sb", "Sb", "Sb", "Al", "Al", "Al", "Al", "Al", "Sb", "Sb", "Sb", "Sb", "Sb", "Al", "Al", "Al", "Al", "Al", "Sb", "Sb", "Sb", "Sb", "Sb", "Al", "Al", "Al", "Al", "Al", "Sb", "Sb", "Sb", "Sb", "Sb", "Al", "Al", "Al", "Al", "Al", "Sb", "Sb", "Sb", "Sb", "Sb", "Al", "Al", "Al", "Al", "Al", "Sb", "Sb", "Sb", "Sb", "Sb", "Al", "Al", "Al", "Al", "Al", "Sb", "Sb", "Sb", "Sb", "Sb", "Al", "Sb", "Al", "Sb", "Al", "V", "V", "V", "V", "V", "V", "Si", "Si", "V", "V", "Si", "Si", "V", "V", "V", "V", "Si", "V", "Si", "V", "Si", "Si", "V", "V", "V", "V", "V", "V", "V", "V", "V", "V", "V", "V", "V", "V", "V", "V", "V", "V", "Si", "Si", "Si", "Si", "V", "V", "V", "V", "V", "V", "V", "V", "V", "V", "V", "V", "Si", "Si", "Si", "Si", "V", "V", "V", "V"], "cartesian_positions_angstrom": [[1.133, 4.251, -15.029], [-5.35, 7.51, -15.044], [3.344, 8.611, -15.013], [1.202, 6.953, -15.062], [1.219, 9.705, -15.041], [-1.017, 5.302, -15.025], [-3.162, 11.877, -14.998], [-1.005, 10.804, -15.027], [-3.204, 6.434, -14.996], [-1.005, 2.579, -15.011], [-5.374, 4.788, -14.994], [-3.21, 9.167, -14.996], [-7.555, 5.863, -13.873], [-5.373, 10.235, -13.818], [-0.994, 8.054, -13.981], [-3.19, 3.701, -13.925], [-6.474, 8.034, -12.936], [-4.253, 12.422, -12.852], [0.075, 10.185, -12.901], [1.776, 8.06, -12.836], [0.61, 5.853, -12.819], [-2.07, 5.935, -12.847], [-0.502, 3.703, -12.795], [-4.848, 5.966, -12.738], [-5.876, 3.661, -12.736], [-2.555, 10.259, -12.746], [-3.706, 8.031, -12.708], [-1.546, 1.46, -12.705], [0.887, 1.836, -11.349], [2.969, 6.198, -11.271], [-0.571, 7.846, -11.481], [-2.95, 3.441, -11.265], [-3.099, 11.733, -10.578], [-5.434, 7.777, -10.531], [0.665, 4.564, -10.421], [2.187, 8.818, -10.222], [-2.507, 9.04, -10.121], [-5.632, 5.003, -10.189], [-0.044, 8.789, -8.647], [-8.745, 4.276, -8.648], [-4.491, 8.674, -8.32], [-3.51, 4.369, -8.401], [-0.854, 4.397, -8.208], [-4.371, 2.202, -7.024], [-4.331, 6.472, -6.869], [-4.402, 10.938, -6.927], [0.008, 2.122, -7.011], [-0.02, 6.633, -6.978], [2.185, 6.555, -5.408], [-2.185, 2.185, -5.408], [-2.185, 6.555, -5.408], [-2.185, 10.925, -5.408], [-6.555, 6.555, -5.408], [2.185, 8.74, -3.863], [-2.185, 4.37, -3.863], [-2.185, 8.74, -3.863], [-6.555, 4.37, -3.863], [2.185, 4.37, -3.863], [-4.37, 8.74, -2.318], [0.0, 0.0, -2.318], [0.0, 4.37, -2.318], [0.0, 8.74, -2.318], [-4.37, 4.37, -2.318], [-4.37, 10.925, -0.772], [0.0, 2.185, -0.772], [0.0, 6.555, -0.772], [-4.37, 2.185, -0.772], [-4.37, 6.555, -0.772], [-2.185, 6.555, 0.772], [-2.185, 10.925, 0.772], [-6.555, 6.555, 0.772], [2.185, 6.555, 0.772], [-2.185, 2.185, 0.772], [-2.185, 8.74, 2.318], [-6.555, 4.37, 2.318], [2.185, 4.37, 2.318], [2.185, 8.74, 2.318], [-2.185, 4.37, 2.318], [0.0, 4.37, 3.863], [0.0, 8.74, 3.863], [-4.37, 4.37, 3.863], [-4.37, 8.74, 3.863], [-4.37, 13.11, 3.863], [0.0, 6.555, 5.408], [-4.37, 2.185, 5.408], [-4.37, 6.555, 5.408], [-4.37, 10.925, 5.408], [0.0, 2.185, 5.408], [-6.597, 6.519, 6.967], [2.194, 6.595, 6.98], [-2.185, 2.22, 6.962], [-2.153, 6.463, 6.887], [-2.189, 10.945, 6.936], [-2.226, 8.672, 8.322], [-2.082, 4.378, 8.554], [2.157, 8.811, 8.563], [-6.623, 4.323, 8.567], [2.224, 4.366, 8.487], [-4.363, 5.218, 9.729], [-4.329, 7.827, 9.724], [-0.157, 8.555, 9.921], [0.15, 4.38, 10.149], [-0.061, 0.085, 10.203], [0.462, 2.213, 11.772], [0.134, 6.601, 11.725], [-5.387, 11.213, 11.878], [-1.399, 9.863, 11.962], [-4.114, 3.842, 12.031], [-5.67, 6.18, 12.506], [-4.28, 8.467, 12.36], [-1.265, 4.687, 12.861], [1.715, 9.616, 12.902], [-2.885, 11.933, 13.144], [-0.566, 8.109, 14.27], [1.604, 6.943, 14.252], [-4.985, 10.267, 14.381], [-0.698, 2.461, 14.366], [-7.319, 5.731, 14.453], [-2.67, 9.192, 14.383], [-2.76, 6.357, 14.448], [1.493, 4.196, 14.449], [-2.9, 3.56, 14.443], [-5.088, 4.633, 14.478], [3.768, 8.539, 14.619], [-0.674, 10.801, 14.7], [-5.03, 7.431, 15.146], [-0.631, 5.277, 15.39], [1.533, 9.654, 15.576], [-2.829, 11.857, 15.65], [0.454, 7.426, 16.566], [-2.256, 7.47, 16.595], [-3.92, 9.602, 16.622], [2.108, 5.282, 16.593], [-6.097, 5.342, 16.685], [-1.718, 3.116, 16.656], [-3.386, 5.302, 16.616], [1.002, 3.097, 16.62], [3.154, 7.431, 16.709], [-0.082, 0.965, 16.71], [-1.168, 9.594, 16.739], [-4.426, 3.154, 16.77], [-0.63, 5.29, 17.698], [-4.997, 7.478, 17.693], [1.545, 9.645, 17.796], [-2.809, 11.824, 17.809], [1.58, 6.872, 18.877], [-2.794, 9.049, 18.898], [-0.586, 2.565, 18.908], [-4.945, 4.762, 18.92], [-0.678, 7.998, 18.879], [-5.057, 10.179, 18.892], [-2.837, 3.698, 18.92], [-7.212, 5.887, 18.922], [1.557, 4.189, 18.887], [-2.818, 6.381, 18.898], [3.732, 8.558, 18.942], [-0.63, 10.736, 18.972], [-0.628, 5.282, 20.049], [-5.006, 7.467, 20.03], [1.56, 9.656, 20.04], [-2.823, 11.845, 20.025], [2.14, 5.308, 21.145], [-2.258, 7.511, 21.169], [-0.071, 0.944, 21.176], [-4.454, 3.143, 21.198], [3.186, 7.427, 21.179], [-1.202, 9.619, 21.198], [1.001, 3.056, 21.149], [-3.387, 5.256, 21.17], [0.466, 7.467, 21.141], [-3.902, 9.65, 21.169], [-1.728, 3.096, 21.163], [-6.099, 5.285, 21.173], [-0.636, 5.291, 22.33], [-4.99, 7.468, 22.319], [1.549, 9.65, 22.324], [-2.801, 11.835, 22.336]]}}], "notes_on_the_results": {"notes": ["the search could add or remove atoms at the chemical potentials given, as if from a reservoir, and the interface energy includes what that gained; had the two crystals been their only source, with pure elements left over, the same cells would give 1.67 J/m², or less if those elements reacted in turn"]}, "run_times": ["structure search with the learned potential PET-MAD, 2 runs (80 to 177 atoms): 553 to 1,252 s each on 16 vCPUs (AMD EPYC).", "r²SCAN relaxation in our DFT code (177 atoms): 328 s on 16 vCPUs (AMD EPYC).", "r²SCAN single point in our DFT code (177 atoms): 972 s on 60 vCPUs (Intel Xeon)."]}